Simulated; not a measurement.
{"material": "Pt₂Si on In₂AsP(110)", "family": "semiconductors under one contact", "design": {"semiconductor": "In2AsP", "face": "(110)", "contact": "Pt2Si"}, "name": "Pt₂Si on In₂AsP(110)", "semiconductor": "In2AsP", "semiconductor_face": "(110)", "contact": "Pt2Si", "contact_structure": "ThH₂ type", "contact_space_group": "I4/mmm", "spin": "none, so any magnetic order is left out", "terminating_element": null, "segregated_element": null, "method": "Periodic cells of alternating semiconductor and contact, each with two interfaces and its own orientation of the contact, which takes the strain. The learned potential PET-MAD chose each cell's endings and arrangement. Our DFT code then relaxed all but the semiconductor's middle in r²SCAN (PAW, 480 eV). A barrier joins r²SCAN's Fermi level to the bulk's HSE06 band edges through the electrostatic potential in that middle, with spin–orbit coupling in the valence edge. It and the interface energy are means of the cell's two interfaces. The interface energy is against the bulk semiconductor and the strained contact, whose strain energy is the learned potential's, at the chemical potentials given, which are in the middle of any range that is left free, and against the pure element for any added atoms. That with no reservoir has each cell at the potentials that favour it least, of those that the two crystals allow with the difference between the two mixed elements held as given. A relaxation has settled once its forces are under 0.12 eV/Å and the next step promises under 0.03 eV, or once they are under 0.35 eV/Å and two steps have gained under 0.03 eV.", "check_against_measurements": {"summary": "The calculated electron barriers were compared with 84 published values, for cleanly laid metals and a few silicides on 16 semiconductors, and their difference between two semiconductors under one contact was 0.42 eV off (root mean square), or 0.38 eV without two partly finished cases. Diamond, SiC, GaN and ZnO were then set aside, as their barriers had been 0.6 to 1.2 eV off in separate checks of changing the contact, and on the other eleven it was 0.30 eV off, against 0.58 eV for predicting none, with barriers that were 0.16 eV too low on average, and nearly 0.4 eV on ZnS, ZnTe and CdTe. The difference between two contacts on one III–V crystal was worse than predicting none, and so was that between two nitrides or other such compounds on Si or Ge. On Ge, counting a later comparison, six of the seven contacts that were calculated under 0.35 eV measure 0.49 to 0.60. The ordered alloys, InAs, GaSb, AlSb, AlP, BP, BAs, BeTe, CdSe, the polar faces of CdS, compound contacts on any of these but Si and Ge, hole barriers, interface energies and the effect of changing the face are unchecked.", "properties": {"electron barrier": {"bar": "missed, with an error in a change of 0.42 eV, against a bar of 0.40 and 1.50 for predicting no change, once two partly finished cases are counted", "least_change_taken_as_resolved": "0.45 eV"}}, "failed": {"a barrier's change between two contacts on one III–V crystal": "an error in a change of 0.22 eV, against a bar of 0.40 and 0.17 for predicting no change", "a barrier's change between two nitrides or other such compounds on Si or Ge": "an error in a change of 0.36 eV, against a bar of 0.40 and 0.26 for predicting no change"}}, "notes": ["arsenic's chemical potential is against its layers as r²SCAN relaxed them, which lie much further apart than in grey arsenic", "every interface is clean and at 0 K; the search lets the outer 3 to 4 Å of each crystal mix, which for a reactive metal can take up most or all of the contact, as that may be only 11 Å thick", "the search is short and can miss the lowest arrangement, and the barriers have no image lowering or band bending", "the k-mesh is shifted to leave out the zone's centre, so states at a band's very edge aren't sampled; a negative barrier means that the Fermi level lies in the band, and its size is rough", "VASP supplied the band edges' small steps from the k-mesh to the true extrema, and the spin–orbit shift", "the two mixed elements' chemical potentials differ as the energies of formation of InAs and InP do, or as nearly as the contact allows", "In₂AsP is an ordered crystal, which stands for the alloy with equal parts"], "caution": "Some of these results are doubtful; see the notes after them.", "electron_barrier_eV": -0.07, "hole_barrier_eV": 0.82, "hse06_band_gap_eV": 0.75, "interface_energy_J_per_m2": 0.76, "interface_energy_with_no_reservoir_J_per_m2": 1.36, "values_are": "means over the cells", "cells_without_a_result": 0, "barrier_standard_error_eV": 0.07, "barrier_standard_error_is": "from the 0.14 eV by which such a contact's cells usually scatter", "chemical_potentials_against_the_elements_eV": {"In": -0.37, "As": -0.39, "P": -0.37, "Pt": -0.58, "Si": -1.16}, "cells": [{"contact_face": "(110)", "contact_strains_percent": [1.6, 0.7], "area_angstrom2": 102.0, "formula": "As24In53P27Pt59Si24", "electron_barrier_eV": -0.06, "hole_barrier_eV": 0.81, "interface_energy_J_per_m2": 0.91, "rough_electron_barriers_at_the_semiconductors_upper_and_lower_faces_from_the_field_in_its_middle_eV": [-0.19, 0.06], "k_mesh": [4, 2, 1], "largest_force_eV_per_angstrom": 0.051, "relaxation_settled": true, "thickest_mixed_layer_angstrom": 1.3, "contact_atoms": 83, "contact_atoms_over_3.6_angstrom_from_the_semiconductors": 54, "structure_from_the_learned_potential": {"lattice_angstrom": [[0.0, 6.001, 0.0], [-16.992, 0.0, 0.0], [6.511, -2.81, 40.589]], "species": ["Pt", "Pt", "Pt", "Pt", "Pt", "Pt", "Pt", "Pt", "Pt", "Pt", "Pt", "Pt", "Si", "Si", "Si", "Si", "Si", "Si", "Pt", "Pt", "Pt", "Pt", "Pt", "Pt", "Pt", "Pt", "Pt", "Pt", "In", "In", "In", "P", "P", "In", "P", "P", "Pt", "As", "As", "In", "As", "As", "In", "In", "In", "In", "P", "In", "In", "P", "In", "P", "P", "As", "As", "As", "As", "In", "In", "In", "In", "In", "P", "In", "P", "In", "P", "In", "P", "As", "As", "As", "As", "In", "In", "In", "In", "In", "P", "In", "P", "In", "P", "In", "P", "As", "As", "As", "As", "In", "In", "In", "In", "In", "P", "In", "P", "In", "P", "In", "P", "In", "In", "As", "As", "As", "In", "In", "As", "P", "In", "P", "In", "In", "In", "P", "P", "In", "As", "In", "As", "As", "As", "In", "In", "In", "P", "In", "In", "In", "In", "P", "P", "Pt", "Pt", "Pt", "Pt", "Pt", "Pt", "Pt", "Pt", "Pt", "Pt", "Pt", "Pt", "Si", "Si", "Si", "Si", "Si", "Si", "Pt", "Pt", "Pt", "Pt", "Pt", "Pt", "Pt", "Pt", "Pt", "Pt", "Pt", "Pt", "Si", "Si", "Si", "Si", "Si", "Si", "Pt", "Pt", "Pt", "Pt", "Pt", "Pt", "Pt", "Pt", "Pt", "Pt", "Pt", "Pt", "Si", "Si", "Si", "Si", "Si", "Si"], "cartesian_positions_angstrom": [[-4.984, 3.4, -16.45], [-7.859, 0.481, -16.364], [-13.498, 3.475, -16.444], [-2.154, 3.429, -16.386], [-10.725, 0.502, -16.346], [-10.691, 3.483, -16.333], [-16.339, 0.46, -16.362], [-16.33, 3.429, -16.363], [-13.515, 0.518, -16.368], [-2.167, 0.4, -16.273], [-7.824, 3.48, -16.265], [-5.02, 0.413, -16.227], [-14.911, 4.964, -15.109], [-9.334, 5.0, -14.981], [-0.712, 1.923, -14.994], [-3.654, 4.818, -14.929], [-6.342, 1.94, -14.856], [-12.152, 1.989, -14.889], [-6.017, 4.193, -14.072], [-7.674, 0.33, -13.672], [-13.798, 3.318, -13.713], [-2.005, 3.485, -13.636], [-10.621, 0.614, -13.58], [-10.598, 3.483, -13.519], [-2.413, 0.245, -13.417], [-4.431, 2.278, -13.015], [-14.871, 5.918, -12.989], [-0.038, 1.702, -12.698], [-8.08, 3.825, -12.356], [-0.21, 4.904, -12.208], [-12.411, 5.164, -12.184], [-6.022, 0.949, -12.08], [-14.828, 2.072, -12.082], [-4.356, 4.927, -11.983], [-2.335, 1.967, -11.876], [-10.227, 1.942, -11.73], [-8.03, 1.412, -11.107], [-8.457, 4.984, -9.795], [-12.702, 4.542, -9.611], [-14.807, 2.931, -9.613], [-0.021, 4.413, -9.599], [-4.335, 4.29, -9.467], [-10.472, 3.159, -9.411], [-2.132, 2.859, -9.404], [-6.66, 2.984, -9.383], [-16.951, 6.001, -7.478], [-14.862, 1.5, -7.473], [-4.281, 6.011, -7.462], [-12.732, 0.071, -7.462], [-10.607, 1.538, -7.424], [-8.507, 0.085, -7.388], [-2.118, 1.382, -7.37], [-6.379, 1.478, -7.354], [-12.744, 4.501, -5.309], [-8.496, 4.501, -5.309], [-4.248, 4.501, -5.309], [-16.992, 4.501, -5.309], [-14.868, 2.953, -5.309], [-10.62, 2.953, -5.309], [-6.372, 2.953, -5.309], [-2.124, 2.953, -5.309], [-12.744, 0.047, -3.186], [-14.868, 1.5, -3.186], [-8.496, 0.047, -3.186], [-10.62, 1.5, -3.186], [-4.248, 0.047, -3.186], [-6.372, 1.5, -3.186], [-16.992, 0.047, -3.186], [-2.124, 1.5, -3.186], [-12.744, 4.501, -1.062], [-8.496, 4.501, -1.062], [-4.248, 4.501, -1.062], [-16.992, 4.501, -1.062], [-14.868, 2.953, -1.062], [-10.62, 2.953, -1.062], [-6.372, 2.953, -1.062], [-2.124, 2.953, -1.062], [-12.744, 0.047, 1.062], [-14.868, 1.5, 1.062], [-8.496, 0.047, 1.062], [-10.62, 1.5, 1.062], [-4.248, 0.047, 1.062], [-6.372, 1.5, 1.062], [-16.992, 0.047, 1.062], [-2.124, 1.5, 1.062], [-12.744, 4.501, 3.186], [-8.496, 4.501, 3.186], [-4.248, 4.501, 3.186], [-16.992, 4.501, 3.186], [-14.868, 2.953, 3.186], [-10.62, 2.953, 3.186], [-6.372, 2.953, 3.186], [-2.124, 2.953, 3.186], [-12.744, 0.047, 5.309], [-14.868, 1.5, 5.309], [-8.496, 0.047, 5.309], [-10.62, 1.5, 5.309], [-4.248, 0.047, 5.309], [-6.372, 1.5, 5.309], [-16.992, 0.047, 5.309], [-2.124, 1.5, 5.309], [-10.653, 3.038, 7.306], [-6.326, 2.986, 7.377], [-8.477, 4.482, 7.398], [-12.812, 4.494, 7.436], [-4.192, 4.491, 7.452], [-14.924, 2.919, 7.472], [-2.093, 2.9, 7.494], [-0.014, 4.524, 7.504], [-10.655, 1.476, 9.299], [-8.487, 0.156, 9.399], [-6.329, 1.482, 9.456], [-12.791, 0.094, 9.502], [-4.234, 0.022, 9.576], [-0.005, 0.012, 9.694], [-14.892, 1.522, 9.696], [-2.132, 1.484, 9.725], [-10.657, 3.012, 11.255], [-8.476, 4.522, 11.413], [-6.408, 2.855, 11.567], [-12.674, 4.613, 11.675], [-16.98, 4.277, 11.731], [-4.357, 4.495, 11.734], [-14.688, 2.883, 11.932], [-2.262, 2.863, 11.953], [-9.93, 1.995, 13.661], [-7.276, 2.075, 13.889], [-8.474, 5.144, 13.924], [-11.7, 5.14, 14.068], [-16.929, 5.205, 14.124], [-5.203, 5.167, 14.121], [-14.243, 2.187, 14.506], [-2.628, 2.184, 14.524], [-7.006, 3.576, 15.702], [-6.94, 0.622, 15.727], [-15.531, 0.708, 15.834], [-1.323, 0.712, 15.847], [-15.534, 3.628, 15.878], [-9.969, 3.67, 15.822], [-1.319, 3.627, 15.891], [-12.824, 0.751, 15.865], [-4.034, 0.75, 15.878], [-12.812, 3.549, 15.893], [-4.044, 3.554, 15.899], [-9.99, 0.515, 15.863], [-14.111, 5.152, 17.201], [-2.728, 5.162, 17.216], [-5.575, 2.145, 17.199], [-8.4, 5.119, 17.186], [-11.251, 2.133, 17.229], [-16.915, 2.157, 17.28], [-6.984, 0.623, 18.558], [-6.991, 3.638, 18.55], [-15.5, 0.634, 18.653], [-1.336, 0.648, 18.681], [-9.829, 3.633, 18.609], [-12.667, 0.626, 18.654], [-4.155, 0.651, 18.671], [-9.83, 0.618, 18.614], [-12.666, 3.639, 18.683], [-15.491, 3.655, 18.698], [-1.334, 3.667, 18.702], [-4.164, 3.657, 18.678], [-14.073, 2.128, 20.054], [-11.245, 5.132, 20.033], [-2.753, 2.16, 20.068], [-16.907, 5.146, 20.075], [-8.402, 2.133, 19.966], [-5.578, 5.154, 20.012], [-15.483, 3.623, 21.485], [-12.652, 0.619, 21.435], [-4.172, 3.671, 21.46], [-1.334, 0.654, 21.472], [-9.824, 3.623, 21.388], [-6.993, 0.654, 21.367], [-12.653, 3.62, 21.479], [-9.822, 0.643, 21.389], [-1.332, 3.656, 21.473], [-15.483, 0.619, 21.418], [-7.004, 3.643, 21.358], [-4.164, 0.656, 21.461], [-16.911, 2.15, 22.865], [-14.053, 5.079, 22.88], [-5.592, 2.183, 22.826], [-2.743, 5.182, 22.888], [-11.227, 2.131, 22.848], [-8.414, 5.143, 22.789]]}, "structure_relaxed_in_r2scan": {"lattice_angstrom": [[0.0, 6.001, 0.0], [-16.992, 0.0, 0.0], [6.525, -2.829, 40.627]], "species": ["Pt", "Pt", "Pt", "Pt", "Pt", "Pt", "Pt", "Pt", "Pt", "Pt", "Pt", "Pt", "Si", "Si", "Si", "Si", "Si", "Si", "Pt", "Pt", "Pt", "Pt", "Pt", "Pt", "Pt", "Pt", "Pt", "Pt", "In", "In", "In", "P", "P", "In", "P", "P", "Pt", "As", "As", "In", "As", "As", "In", "In", "In", "In", "P", "In", "In", "P", "In", "P", "P", "As", "As", "As", "As", "In", "In", "In", "In", "In", "P", "In", "P", "In", "P", "In", "P", "As", "As", "As", "As", "In", "In", "In", "In", "In", "P", "In", "P", "In", "P", "In", "P", "As", "As", "As", "As", "In", "In", "In", "In", "In", "P", "In", "P", "In", "P", "In", "P", "In", "In", "As", "As", "As", "In", "In", "As", "P", "In", "P", "In", "In", "In", "P", "P", "In", "As", "In", "As", "As", "As", "In", "In", "In", "P", "In", "In", "In", "In", "P", "P", "Pt", "Pt", "Pt", "Pt", "Pt", "Pt", "Pt", "Pt", "Pt", "Pt", "Pt", "Pt", "Si", "Si", "Si", "Si", "Si", "Si", "Pt", "Pt", "Pt", "Pt", "Pt", "Pt", "Pt", "Pt", "Pt", "Pt", "Pt", "Pt", "Si", "Si", "Si", "Si", "Si", "Si", "Pt", "Pt", "Pt", "Pt", "Pt", "Pt", "Pt", "Pt", "Pt", "Pt", "Pt", "Pt", "Si", "Si", "Si", "Si", "Si", "Si"], "cartesian_positions_angstrom": [[-5.003, 3.46, -16.424], [-7.877, 0.482, -16.355], [-13.537, 3.495, -16.464], [-2.163, 3.46, -16.387], [-10.741, 0.493, -16.352], [-10.724, 3.481, -16.325], [-16.362, 0.496, -16.384], [-16.36, 3.447, -16.38], [-13.534, 0.519, -16.381], [-2.184, 0.437, -16.301], [-7.843, 3.48, -16.242], [-5.03, 0.454, -16.253], [-14.984, 4.987, -15.082], [-9.352, 4.986, -14.94], [-0.718, 1.942, -14.95], [-3.677, 4.874, -14.938], [-6.315, 1.89, -14.768], [-12.209, 1.98, -14.865], [-6.085, 4.126, -14.009], [-7.736, 0.342, -13.672], [-13.791, 3.351, -13.746], [-2.093, 3.514, -13.639], [-10.664, 0.612, -13.596], [-10.613, 3.453, -13.511], [-2.365, 0.301, -13.458], [-4.4, 2.245, -12.94], [-14.861, 5.977, -12.998], [-0.001, 1.796, -12.675], [-8.109, 3.779, -12.328], [-0.162, 4.879, -12.324], [-12.453, 5.174, -12.19], [-6.058, 0.938, -12.079], [-14.738, 2.078, -12.076], [-4.347, 4.933, -12.017], [-2.295, 1.97, -11.857], [-10.201, 1.889, -11.746], [-8.045, 1.344, -11.053], [-8.482, 4.894, -9.76], [-12.686, 4.522, -9.612], [-14.831, 2.97, -9.62], [-0.024, 4.463, -9.652], [-4.319, 4.294, -9.487], [-10.491, 3.104, -9.409], [-2.102, 2.885, -9.394], [-6.619, 2.941, -9.408], [-16.945, 6.001, -7.5], [-14.86, 1.51, -7.476], [-4.268, 6.006, -7.477], [-12.741, 0.06, -7.474], [-10.611, 1.513, -7.403], [-8.494, 0.086, -7.401], [-2.111, 1.389, -7.364], [-6.365, 1.468, -7.337], [-12.744, 4.501, -5.309], [-8.496, 4.501, -5.309], [-4.248, 4.501, -5.309], [-16.992, 4.501, -5.309], [-14.868, 2.953, -5.309], [-10.62, 2.953, -5.309], [-6.372, 2.953, -5.309], [-2.124, 2.953, -5.309], [-12.744, 0.047, -3.186], [-14.868, 1.5, -3.186], [-8.496, 0.047, -3.186], [-10.62, 1.5, -3.186], [-4.248, 0.047, -3.186], [-6.372, 1.5, -3.186], [-16.992, 0.047, -3.186], [-2.124, 1.5, -3.186], [-12.744, 4.501, -1.062], [-8.496, 4.501, -1.062], [-4.248, 4.501, -1.062], [-16.992, 4.501, -1.062], [-14.868, 2.953, -1.062], [-10.62, 2.953, -1.062], [-6.372, 2.953, -1.062], [-2.124, 2.953, -1.062], [-12.744, 0.047, 1.062], [-14.868, 1.5, 1.062], [-8.496, 0.047, 1.062], [-10.62, 1.5, 1.062], [-4.248, 0.047, 1.062], [-6.372, 1.5, 1.062], [-16.992, 0.047, 1.062], [-2.124, 1.5, 1.062], [-12.744, 4.501, 3.186], [-8.496, 4.501, 3.186], [-4.248, 4.501, 3.186], [-16.992, 4.501, 3.186], [-14.868, 2.953, 3.186], [-10.62, 2.953, 3.186], [-6.372, 2.953, 3.186], [-2.124, 2.953, 3.186], [-12.744, 0.047, 5.309], [-14.868, 1.5, 5.309], [-8.496, 0.047, 5.309], [-10.62, 1.5, 5.309], [-4.248, 0.047, 5.309], [-6.372, 1.5, 5.309], [-16.992, 0.047, 5.309], [-2.124, 1.5, 5.309], [-10.644, 3.045, 7.31], [-6.329, 2.997, 7.376], [-8.476, 4.501, 7.408], [-12.808, 4.496, 7.431], [-4.188, 4.492, 7.44], [-14.918, 2.919, 7.483], [-2.086, 2.902, 7.501], [-0.008, 4.532, 7.498], [-10.646, 1.478, 9.29], [-8.471, 0.169, 9.429], [-6.311, 1.49, 9.437], [-12.778, 0.088, 9.512], [-4.222, 0.022, 9.566], [0.007, 0.015, 9.702], [-14.877, 1.525, 9.694], [-2.125, 1.487, 9.713], [-10.682, 3.004, 11.258], [-8.462, 4.498, 11.408], [-6.345, 2.886, 11.54], [-12.673, 4.635, 11.701], [-16.966, 4.28, 11.738], [-4.314, 4.537, 11.75], [-14.669, 2.879, 11.947], [-2.25, 2.855, 11.962], [-9.867, 1.998, 13.629], [-7.256, 2.068, 13.832], [-8.477, 5.125, 13.923], [-11.667, 5.14, 14.091], [-16.937, 5.194, 14.143], [-5.214, 5.17, 14.137], [-14.22, 2.176, 14.505], [-2.656, 2.179, 14.52], [-7.025, 3.55, 15.714], [-6.99, 0.639, 15.732], [-15.528, 0.717, 15.855], [-1.332, 0.72, 15.867], [-15.532, 3.614, 15.882], [-9.946, 3.633, 15.822], [-1.336, 3.621, 15.904], [-12.81, 0.744, 15.872], [-4.047, 0.757, 15.894], [-12.806, 3.549, 15.898], [-4.064, 3.551, 15.909], [-9.946, 0.544, 15.854], [-14.124, 5.151, 17.221], [-2.733, 5.157, 17.238], [-5.576, 2.137, 17.232], [-8.412, 5.101, 17.156], [-11.258, 2.123, 17.238], [-16.925, 2.161, 17.321], [-7.003, 0.615, 18.562], [-7.004, 3.635, 18.557], [-15.506, 0.64, 18.69], [-1.344, 0.648, 18.713], [-9.841, 3.633, 18.61], [-12.681, 0.631, 18.675], [-4.164, 0.649, 18.691], [-9.84, 0.602, 18.614], [-12.679, 3.637, 18.697], [-15.501, 3.664, 18.716], [-1.344, 3.669, 18.733], [-4.169, 3.655, 18.698], [-14.087, 2.135, 20.082], [-11.264, 5.129, 20.051], [-2.761, 2.154, 20.105], [-16.915, 5.151, 20.115], [-8.423, 2.128, 19.979], [-5.582, 5.15, 20.034], [-15.492, 3.62, 21.511], [-12.663, 0.621, 21.468], [-4.171, 3.667, 21.492], [-1.343, 0.653, 21.518], [-9.825, 3.631, 21.402], [-7.003, 0.654, 21.378], [-12.66, 3.621, 21.504], [-9.831, 0.638, 21.4], [-1.343, 3.658, 21.514], [-15.488, 0.623, 21.47], [-7.006, 3.644, 21.368], [-4.171, 0.647, 21.494], [-16.932, 2.146, 22.915], [-14.069, 5.091, 22.921], [-5.605, 2.17, 22.849], [-2.742, 5.18, 22.948], [-11.225, 2.135, 22.862], [-8.416, 5.141, 22.811]]}}, {"contact_face": "(110)", "contact_strains_percent": [5.8, -3.3], "area_angstrom2": 102.0, "formula": "As24In52P27Pt60Si24", "electron_barrier_eV": -0.2, "hole_barrier_eV": 0.95, "interface_energy_J_per_m2": 0.76, "k_mesh": [4, 2, 1], "largest_force_eV_per_angstrom": 0.042, "relaxation_settled": true, "thickest_mixed_layer_angstrom": 0.6, "contact_atoms": 84, "contact_atoms_over_3.6_angstrom_from_the_semiconductors": 54, "structure_from_the_learned_potential": {"lattice_angstrom": [[8.496, 0.0, 0.0], [0.0, 12.002, 0.0], [0.804, 4.461, 40.357]], "species": ["Pt", "Pt", "Pt", "Pt", "Pt", "Pt", "Pt", "Pt", "Pt", "Pt", "Pt", "Pt", "Si", "Si", "Si", "Si", "Si", "Si", "Pt", "Pt", "Pt", "Pt", "Pt", "Pt", "Pt", "Pt", "Pt", "Pt", "Pt", "In", "In", "P", "P", "In", "In", "P", "P", "As", "As", "As", "In", "In", "As", "In", "In", "P", "P", "In", "In", "In", "In", "P", "P", "As", "As", "As", "As", "In", "In", "In", "In", "In", "P", "In", "P", "In", "P", "In", "P", "As", "As", "As", "As", "In", "In", "In", "In", "In", "P", "In", "P", "In", "P", "In", "P", "As", "As", "As", "As", "In", "In", "In", "In", "In", "P", "In", "P", "In", "P", "In", "P", "In", "As", "As", "In", "As", "In", "In", "As", "P", "In", "P", "In", "In", "P", "P", "In", "In", "As", "In", "As", "In", "In", "As", "As", "In", "Pt", "P", "In", "In", "In", "P", "P", "Pt", "Pt", "Pt", "Pt", "Pt", "Pt", "Pt", "Pt", "Pt", "Pt", "Pt", "Pt", "Si", "Si", "Si", "Si", "Si", "Si", "Pt", "Pt", "Pt", "Pt", "Pt", "Pt", "Pt", "Pt", "Pt", "Pt", "Pt", "Pt", "Si", "Si", "Si", "Si", "Si", "Si", "Pt", "Pt", "Pt", "Pt", "Pt", "Pt", "Pt", "Pt", "Pt", "Pt", "Pt", "Pt", "Si", "Si", "Si", "Si", "Si", "Si"], "cartesian_positions_angstrom": [[4.768, 6.228, -16.228], [6.885, 4.32, -16.24], [6.83, 8.29, -16.251], [0.535, 6.357, -16.207], [2.614, 4.319, -16.221], [2.593, 0.28, -16.198], [4.788, 10.287, -16.177], [4.733, 2.318, -16.157], [0.49, 2.361, -16.157], [6.851, 0.271, -16.178], [2.723, 8.293, -16.171], [0.582, 10.235, -16.126], [0.443, 0.307, -14.877], [4.739, 8.253, -14.822], [4.61, 0.254, -14.796], [0.429, 4.416, -14.681], [0.129, 8.298, -14.632], [4.657, 4.273, -14.621], [5.679, 6.24, -13.62], [1.975, 9.405, -13.661], [1.319, 6.522, -13.563], [6.884, 3.757, -13.571], [6.706, 9.234, -13.563], [2.471, 3.835, -13.536], [6.59, 0.154, -13.392], [2.497, 0.155, -13.394], [4.572, 2.128, -13.211], [0.323, 1.886, -13.078], [4.247, 8.299, -12.451], [0.172, 10.855, -12.205], [4.523, 10.967, -12.063], [2.43, 2.065, -12.02], [6.66, 2.048, -12.012], [3.655, 5.6, -11.91], [7.954, 5.603, -11.904], [2.04, 7.946, -11.824], [6.462, 7.805, -11.771], [0.045, 4.508, -9.593], [4.282, 4.528, -9.592], [8.485, 10.532, -9.593], [6.42, 2.945, -9.566], [2.189, 2.931, -9.561], [4.258, 10.503, -9.496], [6.38, 8.954, -9.406], [2.086, 8.989, -9.399], [6.368, 1.509, -7.453], [2.114, 1.501, -7.45], [8.489, 0.064, -7.436], [8.503, 6.016, -7.435], [4.255, 6.027, -7.433], [4.246, 0.082, -7.405], [2.129, 7.447, -7.398], [6.386, 7.441, -7.386], [0.0, 10.502, -5.309], [0.0, 4.501, -5.309], [4.248, 10.502, -5.309], [4.248, 4.501, -5.309], [6.372, 8.954, -5.309], [6.372, 2.953, -5.309], [2.124, 8.954, -5.309], [2.124, 2.953, -5.309], [0.0, 0.047, -3.186], [6.372, 7.501, -3.186], [0.0, 6.048, -3.186], [6.372, 1.5, -3.186], [4.248, 0.047, -3.186], [2.124, 7.501, -3.186], [4.248, 6.048, -3.186], [2.124, 1.5, -3.186], [0.0, 10.502, -1.062], [0.0, 4.501, -1.062], [4.248, 10.502, -1.062], [4.248, 4.501, -1.062], [6.372, 8.954, -1.062], [6.372, 2.953, -1.062], [2.124, 8.954, -1.062], [2.124, 2.953, -1.062], [0.0, 0.047, 1.062], [6.372, 7.501, 1.062], [0.0, 6.048, 1.062], [6.372, 1.5, 1.062], [4.248, 0.047, 1.062], [2.124, 7.501, 1.062], [4.248, 6.048, 1.062], [2.124, 1.5, 1.062], [0.0, 10.502, 3.186], [0.0, 4.501, 3.186], [4.248, 10.502, 3.186], [4.248, 4.501, 3.186], [6.372, 8.954, 3.186], [6.372, 2.953, 3.186], [2.124, 8.954, 3.186], [2.124, 2.953, 3.186], [0.0, 0.047, 5.309], [6.372, 7.501, 5.309], [0.0, 6.048, 5.309], [6.372, 1.5, 5.309], [4.248, 0.047, 5.309], [2.124, 7.501, 5.309], [4.248, 6.048, 5.309], [2.124, 1.5, 5.309], [6.372, 3.058, 7.333], [0.028, 10.422, 7.37], [4.245, 10.387, 7.384], [2.097, 3.008, 7.387], [4.224, 4.561, 7.463], [6.398, 8.9, 7.462], [2.115, 8.862, 7.479], [8.493, 4.6, 7.544], [6.379, 1.36, 9.235], [0.043, 0.032, 9.4], [2.172, 1.445, 9.41], [4.238, 11.946, 9.445], [4.243, 6.148, 9.567], [6.359, 7.571, 9.726], [2.104, 7.555, 9.771], [8.461, 6.049, 9.806], [6.312, 2.645, 11.333], [8.333, 10.547, 11.526], [2.418, 2.813, 11.53], [4.452, 4.469, 11.55], [6.09, 9.163, 11.776], [2.084, 9.216, 11.822], [0.164, 4.188, 11.839], [4.166, 10.943, 11.85], [0.245, 0.141, 13.499], [7.378, 2.73, 13.683], [2.255, 1.606, 13.827], [5.393, 0.659, 13.857], [5.416, 4.764, 13.99], [1.271, 4.877, 14.086], [5.689, 8.712, 14.38], [1.483, 8.753, 14.381], [7.769, 8.742, 15.584], [3.55, 8.747, 15.6], [5.614, 6.826, 15.732], [1.263, 2.67, 15.724], [1.333, 10.656, 15.724], [5.604, 10.628, 15.733], [3.363, 0.736, 15.724], [1.373, 6.909, 15.784], [7.58, 4.726, 15.78], [3.374, 4.795, 15.788], [7.542, 0.741, 15.797], [5.488, 2.726, 15.829], [7.725, 6.75, 17.077], [3.469, 10.74, 17.073], [7.724, 10.745, 17.086], [3.409, 2.777, 17.102], [3.48, 6.765, 17.118], [7.669, 2.761, 17.145], [1.301, 2.772, 18.526], [5.578, 6.75, 18.547], [1.334, 10.762, 18.536], [5.583, 10.752, 18.538], [1.331, 6.753, 18.56], [7.706, 8.748, 18.527], [3.446, 0.746, 18.533], [3.457, 8.76, 18.543], [5.546, 2.762, 18.577], [7.683, 4.775, 18.602], [7.68, 0.749, 18.58], [3.437, 4.761, 18.613], [5.557, 4.763, 19.968], [5.562, 0.752, 19.941], [5.576, 8.753, 19.933], [1.317, 4.761, 19.966], [1.322, 0.763, 19.93], [1.326, 8.764, 19.938], [7.691, 4.772, 21.366], [7.691, 0.761, 21.325], [7.691, 8.746, 21.317], [3.436, 4.76, 21.374], [3.447, 0.756, 21.317], [3.441, 8.755, 21.332], [5.559, 6.761, 21.39], [5.576, 2.757, 21.372], [5.567, 10.747, 21.353], [1.314, 6.766, 21.385], [1.33, 2.753, 21.38], [1.333, 10.763, 21.363], [3.432, 6.771, 22.791], [3.468, 2.729, 22.775], [3.46, 10.774, 22.764], [7.679, 6.762, 22.802], [7.738, 2.765, 22.761], [7.72, 10.752, 22.726]]}, "structure_relaxed_in_r2scan": {"lattice_angstrom": [[8.496, 0.0, 0.0], [0.0, 12.002, 0.0], [0.825, 4.429, 40.362]], "species": ["Pt", "Pt", "Pt", "Pt", "Pt", "Pt", "Pt", "Pt", "Pt", "Pt", "Pt", "Pt", "Si", "Si", "Si", "Si", "Si", "Si", "Pt", "Pt", "Pt", "Pt", "Pt", "Pt", "Pt", "Pt", "Pt", "Pt", "Pt", "In", "In", "P", "P", "In", "In", "P", "P", "As", "As", "As", "In", "In", "As", "In", "In", "P", "P", "In", "In", "In", "In", "P", "P", "As", "As", "As", "As", "In", "In", "In", "In", "In", "P", "In", "P", "In", "P", "In", "P", "As", "As", "As", "As", "In", "In", "In", "In", "In", "P", "In", "P", "In", "P", "In", "P", "As", "As", "As", "As", "In", "In", "In", "In", "In", "P", "In", "P", "In", "P", "In", "P", "In", "As", "As", "In", "As", "In", "In", "As", "P", "In", "P", "In", "In", "P", "P", "In", "In", "As", "In", "As", "In", "In", "As", "As", "In", "Pt", "P", "In", "In", "In", "P", "P", "Pt", "Pt", "Pt", "Pt", "Pt", "Pt", "Pt", "Pt", "Pt", "Pt", "Pt", "Pt", "Si", "Si", "Si", "Si", "Si", "Si", "Pt", "Pt", "Pt", "Pt", "Pt", "Pt", "Pt", "Pt", "Pt", "Pt", "Pt", "Pt", "Si", "Si", "Si", "Si", "Si", "Si", "Pt", "Pt", "Pt", "Pt", "Pt", "Pt", "Pt", "Pt", "Pt", "Pt", "Pt", "Pt", "Si", "Si", "Si", "Si", "Si", "Si"], "cartesian_positions_angstrom": [[4.782, 6.224, -16.216], [6.888, 4.307, -16.226], [6.828, 8.32, -16.259], [0.544, 6.337, -16.189], [2.599, 4.313, -16.21], [2.597, 0.308, -16.206], [4.764, 10.319, -16.143], [4.723, 2.357, -16.155], [0.478, 2.345, -16.156], [6.838, 0.301, -16.195], [2.706, 8.304, -16.187], [0.569, 10.272, -16.144], [0.422, 0.298, -14.856], [4.692, 8.259, -14.826], [4.632, 0.312, -14.814], [0.434, 4.385, -14.657], [0.108, 8.319, -14.642], [4.631, 4.286, -14.603], [5.667, 6.255, -13.62], [1.978, 9.418, -13.715], [1.287, 6.541, -13.564], [6.858, 3.805, -13.55], [6.654, 9.183, -13.569], [2.495, 3.853, -13.506], [6.668, 0.201, -13.402], [2.486, 0.185, -13.402], [4.584, 2.114, -13.202], [0.346, 2.024, -13.199], [4.204, 8.257, -12.454], [0.128, 10.728, -12.259], [4.548, 10.923, -12.188], [2.42, 2.058, -12.024], [6.697, 2.066, -12.024], [3.657, 5.611, -11.899], [7.95, 5.632, -11.897], [1.988, 8.0, -11.857], [6.436, 7.804, -11.752], [0.076, 4.49, -9.596], [4.319, 4.495, -9.592], [8.46, 10.532, -9.601], [6.464, 2.912, -9.562], [2.222, 2.903, -9.561], [4.234, 10.54, -9.56], [6.336, 8.974, -9.4], [2.078, 9.008, -9.418], [6.37, 1.501, -7.427], [2.12, 1.495, -7.426], [8.491, 0.059, -7.45], [8.504, 6.012, -7.457], [4.251, 6.017, -7.454], [4.248, 0.063, -7.435], [2.13, 7.456, -7.404], [6.38, 7.444, -7.381], [0.0, 10.502, -5.309], [0.0, 4.501, -5.309], [4.248, 10.502, -5.309], [4.248, 4.501, -5.309], [6.372, 8.954, -5.309], [6.372, 2.953, -5.309], [2.124, 8.954, -5.309], [2.124, 2.953, -5.309], [0.0, 0.047, -3.186], [6.372, 7.501, -3.186], [0.0, 6.048, -3.186], [6.372, 1.5, -3.186], [4.248, 0.047, -3.186], [2.124, 7.501, -3.186], [4.248, 6.048, -3.186], [2.124, 1.5, -3.186], [0.0, 10.502, -1.062], [0.0, 4.501, -1.062], [4.248, 10.502, -1.062], [4.248, 4.501, -1.062], [6.372, 8.954, -1.062], [6.372, 2.953, -1.062], [2.124, 8.954, -1.062], [2.124, 2.953, -1.062], [0.0, 0.047, 1.062], [6.372, 7.501, 1.062], [0.0, 6.048, 1.062], [6.372, 1.5, 1.062], [4.248, 0.047, 1.062], [2.124, 7.501, 1.062], [4.248, 6.048, 1.062], [2.124, 1.5, 1.062], [0.0, 10.502, 3.186], [0.0, 4.501, 3.186], [4.248, 10.502, 3.186], [4.248, 4.501, 3.186], [6.372, 8.954, 3.186], [6.372, 2.953, 3.186], [2.124, 8.954, 3.186], [2.124, 2.953, 3.186], [0.0, 0.047, 5.309], [6.372, 7.501, 5.309], [0.0, 6.048, 5.309], [6.372, 1.5, 5.309], [4.248, 0.047, 5.309], [2.124, 7.501, 5.309], [4.248, 6.048, 5.309], [2.124, 1.5, 5.309], [6.375, 3.062, 7.347], [0.032, 10.439, 7.377], [4.257, 10.4, 7.374], [2.095, 3.013, 7.397], [4.222, 4.565, 7.46], [6.406, 8.905, 7.475], [2.125, 8.877, 7.486], [8.494, 4.611, 7.528], [6.388, 1.382, 9.254], [0.05, 0.041, 9.431], [2.189, 1.444, 9.406], [4.259, 11.946, 9.459], [4.261, 6.154, 9.573], [6.37, 7.59, 9.725], [2.127, 7.582, 9.756], [8.494, 6.09, 9.779], [6.363, 2.708, 11.343], [8.316, 10.548, 11.548], [2.417, 2.842, 11.514], [4.462, 4.495, 11.578], [6.05, 9.179, 11.796], [2.072, 9.222, 11.838], [0.183, 4.229, 11.742], [4.136, 10.975, 11.871], [0.305, 0.093, 13.545], [7.344, 2.649, 13.744], [2.271, 1.612, 13.804], [5.417, 0.652, 13.86], [5.407, 4.779, 14.036], [1.2, 4.881, 14.069], [5.663, 8.72, 14.392], [1.462, 8.748, 14.384], [7.738, 8.754, 15.642], [3.516, 8.755, 15.648], [5.582, 6.85, 15.754], [1.247, 2.649, 15.705], [1.333, 10.647, 15.744], [5.592, 10.662, 15.726], [3.374, 0.737, 15.706], [1.333, 6.902, 15.775], [7.582, 4.729, 15.798], [3.33, 4.783, 15.791], [7.588, 0.736, 15.836], [5.498, 2.736, 15.88], [7.704, 6.748, 17.111], [3.472, 10.742, 17.097], [7.711, 10.732, 17.121], [3.397, 2.77, 17.111], [3.459, 6.76, 17.138], [7.666, 2.768, 17.184], [1.305, 2.762, 18.533], [5.557, 6.738, 18.565], [1.326, 10.757, 18.556], [5.579, 10.749, 18.557], [1.328, 6.742, 18.569], [7.696, 8.736, 18.545], [3.447, 0.745, 18.527], [3.449, 8.762, 18.555], [5.553, 2.745, 18.613], [7.684, 4.776, 18.617], [7.686, 0.746, 18.6], [3.439, 4.748, 18.619], [5.56, 4.751, 20.002], [5.563, 0.739, 19.982], [5.57, 8.743, 19.958], [1.316, 4.748, 19.987], [1.334, 0.758, 19.958], [1.324, 8.745, 19.963], [7.686, 4.761, 21.368], [7.699, 0.739, 21.336], [7.698, 8.737, 21.327], [3.439, 4.741, 21.376], [3.449, 0.73, 21.318], [3.442, 8.754, 21.338], [5.557, 6.755, 21.402], [5.582, 2.747, 21.405], [5.586, 10.737, 21.382], [1.32, 6.745, 21.399], [1.33, 2.748, 21.385], [1.332, 10.752, 21.386], [3.431, 6.76, 22.778], [3.476, 2.707, 22.769], [3.474, 10.747, 22.765], [7.683, 6.752, 22.779], [7.734, 2.752, 22.752], [7.736, 10.727, 22.745]]}}, {"contact_face": "(101)", "contact_strains_percent": [6.9, -3.3], "area_angstrom2": 102.0, "formula": "As24In54P28Pt56Si21", "electron_barrier_eV": 0.04, "hole_barrier_eV": 0.71, "interface_energy_J_per_m2": 0.66, "k_mesh": [4, 2, 1], "largest_force_eV_per_angstrom": 0.058, "relaxation_settled": true, "thickest_mixed_layer_angstrom": 0.8, "contact_atoms": 77, "contact_atoms_over_3.6_angstrom_from_the_semiconductors": 41, "structure_from_the_learned_potential": {"lattice_angstrom": [[4.248, 6.001, 0.0], [-12.744, 6.001, 0.0], [2.36, -3.846, 39.711]], "species": ["Pt", "Pt", "Pt", "Pt", "Pt", "Pt", "Pt", "Si", "Si", "Si", "Si", "Si", "Si", "Si", "Pt", "Pt", "Pt", "Pt", "Pt", "Pt", "Pt", "Pt", "Pt", "Pt", "Pt", "Pt", "Pt", "Pt", "In", "P", "In", "In", "In", "In", "P", "P", "P", "As", "In", "As", "In", "As", "As", "In", "In", "In", "In", "P", "P", "P", "In", "In", "P", "As", "As", "As", "As", "In", "In", "In", "In", "In", "P", "In", "P", "In", "P", "In", "P", "As", "As", "As", "As", "In", "In", "In", "In", "In", "P", "In", "P", "In", "P", "In", "P", "As", "As", "As", "As", "In", "In", "In", "In", "In", "P", "In", "P", "In", "P", "In", "P", "In", "As", "As", "In", "In", "As", "In", "As", "P", "In", "In", "P", "P", "In", "P", "In", "In", "In", "As", "As", "As", "In", "In", "As", "P", "In", "In", "P", "P", "Pt", "In", "Pt", "In", "P", "In", "Pt", "Pt", "Pt", "Pt", "Pt", "Pt", "Pt", "Pt", "Pt", "Pt", "Pt", "Pt", "Si", "Si", "Si", "Si", "Si", "Si", "Si", "Pt", "Pt", "Pt", "Pt", "Pt", "Pt", "Pt", "Pt", "Pt", "Pt", "Pt", "Pt", "Pt", "Pt", "Si", "Si", "Si", "Si", "Si", "Si", "Si", "Pt", "Pt", "Pt", "Pt", "Pt", "Pt", "Pt"], "cartesian_positions_angstrom": [[-1.588, 1.967, -16.503], [-4.749, 4.499, -16.442], [-4.086, 8.651, -16.394], [2.018, 3.682, -16.386], [-1.072, 6.143, -16.45], [-7.143, 11.314, -16.333], [-7.749, 6.944, -16.31], [-2.453, 4.22, -15.657], [1.211, 5.953, -15.624], [0.578, 1.635, -15.549], [-5.488, 6.682, -15.524], [-9.165, 4.957, -15.479], [-8.568, 9.275, -15.441], [-1.922, 8.323, -15.465], [-3.851, 2.242, -15.122], [-6.274, 9.006, -14.864], [-0.16, 3.96, -14.818], [-9.971, 7.181, -14.774], [3.411, 5.599, -14.743], [-6.997, 4.479, -14.71], [-3.278, 6.343, -14.697], [-2.482, 3.865, -13.3], [-6.198, 6.588, -13.196], [1.129, 6.413, -13.234], [-1.393, 8.179, -13.116], [0.48, 1.555, -13.11], [-8.358, 8.612, -13.062], [-4.246, 8.784, -12.914], [1.813, 3.91, -12.835], [-1.719, 1.976, -12.218], [-4.736, 4.672, -12.196], [-8.058, 11.125, -12.099], [-8.288, 5.361, -12.044], [-1.13, 5.66, -11.919], [-6.273, 8.484, -11.904], [-10.144, 7.459, -11.86], [-2.852, 7.673, -11.401], [-0.004, 4.48, -9.71], [-2.058, 2.806, -9.663], [-4.227, 4.359, -9.598], [-10.538, 8.898, -9.612], [-8.482, 10.57, -9.539], [-8.415, 4.661, -9.467], [-6.29, 9.118, -9.379], [-2.17, 8.96, -9.316], [0.009, 5.959, -7.503], [-4.24, 5.98, -7.492], [-2.155, 1.473, -7.456], [-10.647, 7.536, -7.434], [-6.322, 7.499, -7.416], [-0.024, 0.089, -7.408], [-8.498, 6.152, -7.363], [-2.117, 7.392, -7.339], [-8.496, 4.501, -5.309], [-4.248, 4.501, -5.309], [-8.496, 10.502, -5.309], [0.0, 4.501, -5.309], [-6.372, 8.954, -5.309], [-2.124, 8.954, -5.309], [-10.62, 8.954, -5.309], [-2.124, 2.953, -5.309], [-8.496, 6.048, -3.186], [-6.372, 7.501, -3.186], [-4.248, 6.048, -3.186], [-2.124, 7.501, -3.186], [0.0, 0.047, -3.186], [-10.62, 7.501, -3.186], [0.0, 6.048, -3.186], [-2.124, 1.5, -3.186], [-8.496, 4.501, -1.062], [-4.248, 4.501, -1.062], [-8.496, 10.502, -1.062], [0.0, 4.501, -1.062], [-6.372, 8.954, -1.062], [-2.124, 8.954, -1.062], [-10.62, 8.954, -1.062], [-2.124, 2.953, -1.062], [-8.496, 6.048, 1.062], [-6.372, 7.501, 1.062], [-4.248, 6.048, 1.062], [-2.124, 7.501, 1.062], [0.0, 0.047, 1.062], [-10.62, 7.501, 1.062], [0.0, 6.048, 1.062], [-2.124, 1.5, 1.062], [-8.496, 4.501, 3.186], [-4.248, 4.501, 3.186], [-8.496, 10.502, 3.186], [0.0, 4.501, 3.186], [-6.372, 8.954, 3.186], [-2.124, 8.954, 3.186], [-10.62, 8.954, 3.186], [-2.124, 2.953, 3.186], [-8.496, 6.048, 5.309], [-6.372, 7.501, 5.309], [-4.248, 6.048, 5.309], [-2.124, 7.501, 5.309], [0.0, 0.047, 5.309], [-10.62, 7.501, 5.309], [0.0, 6.048, 5.309], [-2.124, 1.5, 5.309], [-10.599, 8.998, 7.364], [-0.023, 4.462, 7.403], [-8.463, 4.469, 7.411], [-2.19, 2.972, 7.424], [-2.099, 8.932, 7.428], [-8.476, 10.525, 7.446], [-6.361, 8.951, 7.455], [-4.284, 4.559, 7.524], [-10.55, 7.457, 9.391], [-0.021, 0.182, 9.487], [-8.435, 6.032, 9.504], [-2.108, 7.397, 9.514], [-2.208, 1.497, 9.535], [0.004, 5.946, 9.552], [-6.395, 7.591, 9.676], [-4.311, 6.096, 9.71], [-10.403, 8.942, 11.418], [-2.052, 8.947, 11.495], [0.009, 4.192, 11.524], [-8.43, 4.512, 11.621], [-8.541, 10.8, 11.678], [-6.48, 9.177, 11.763], [-2.264, 2.792, 11.758], [-4.239, 4.558, 11.915], [-9.578, 7.919, 13.694], [-7.62, 5.848, 13.781], [0.549, 4.911, 13.944], [-2.372, 1.479, 14.018], [-1.588, 8.674, 14.081], [-7.363, 8.546, 14.233], [3.804, 5.577, 14.243], [-4.993, 4.838, 14.278], [-4.887, 7.41, 14.759], [-5.808, 10.24, 14.884], [-2.38, 5.104, 14.956], [-10.724, 6.467, 15.092], [-0.253, 7.16, 15.186], [2.326, 3.444, 15.215], [-3.391, 9.518, 15.27], [-0.842, 2.757, 15.269], [-6.097, 5.576, 16.757], [-2.502, 7.191, 16.883], [-3.125, 3.061, 16.854], [0.522, 4.706, 16.871], [-0.035, 0.386, 16.902], [-9.023, 7.948, 16.953], [-5.46, 9.707, 17.109], [2.835, 4.415, 17.441], [-0.238, 6.972, 17.62], [-10.489, 6.053, 17.542], [-3.961, 5.208, 17.699], [-6.832, 7.736, 17.67], [-7.38, 3.536, 17.665], [-0.875, 2.637, 17.628], [-1.68, 4.952, 18.472], [1.41, 2.427, 18.405], [1.984, 6.647, 18.442], [-5.215, 3.199, 18.559], [-4.62, 7.424, 18.562], [-7.734, 10.073, 18.427], [-8.232, 5.779, 18.51], [2.755, 4.37, 20.019], [-0.296, 6.878, 20.104], [-3.282, 9.502, 20.1], [-10.582, 6.098, 20.01], [-0.91, 2.652, 20.053], [-3.913, 5.189, 20.176], [-6.922, 7.812, 20.116], [1.941, 6.612, 20.864], [-5.343, 3.19, 20.984], [-8.334, 5.799, 20.911], [1.366, 2.379, 20.814], [-1.656, 4.906, 20.906], [-4.707, 7.49, 20.966], [-7.712, 10.103, 20.825], [0.579, 4.593, 21.724], [-2.473, 7.175, 21.762], [-5.45, 9.809, 21.707], [-0.053, 0.376, 21.613], [-3.1, 2.891, 21.72], [-6.102, 5.483, 21.784], [-9.148, 8.098, 21.649]]}, "structure_relaxed_in_r2scan": {"lattice_angstrom": [[4.248, 6.001, 0.0], [-12.744, 6.001, 0.0], [2.29, -3.765, 39.715]], "species": ["Pt", "Pt", "Pt", "Pt", "Pt", "Pt", "Pt", "Si", "Si", "Si", "Si", "Si", "Si", "Si", "Pt", "Pt", "Pt", "Pt", "Pt", "Pt", "Pt", "Pt", "Pt", "Pt", "Pt", "Pt", "Pt", "Pt", "In", "P", "In", "In", "In", "In", "P", "P", "P", "As", "In", "As", "In", "As", "As", "In", "In", "In", "In", "P", "P", "P", "In", "In", "P", "As", "As", "As", "As", "In", "In", "In", "In", "In", "P", "In", "P", "In", "P", "In", "P", "As", "As", "As", "As", "In", "In", "In", "In", "In", "P", "In", "P", "In", "P", "In", "P", "As", "As", "As", "As", "In", "In", "In", "In", "In", "P", "In", "P", "In", "P", "In", "P", "In", "As", "As", "In", "In", "As", "In", "As", "P", "In", "In", "P", "P", "In", "P", "In", "In", "In", "As", "As", "As", "In", "In", "As", "P", "In", "In", "P", "P", "Pt", "In", "Pt", "In", "P", "In", "Pt", "Pt", "Pt", "Pt", "Pt", "Pt", "Pt", "Pt", "Pt", "Pt", "Pt", "Pt", "Si", "Si", "Si", "Si", "Si", "Si", "Si", "Pt", "Pt", "Pt", "Pt", "Pt", "Pt", "Pt", "Pt", "Pt", "Pt", "Pt", "Pt", "Pt", "Pt", "Si", "Si", "Si", "Si", "Si", "Si", "Si", "Pt", "Pt", "Pt", "Pt", "Pt", "Pt", "Pt"], "cartesian_positions_angstrom": [[-1.559, 1.935, -16.499], [-4.735, 4.462, -16.454], [-4.064, 8.624, -16.402], [2.044, 3.646, -16.39], [-1.037, 6.12, -16.449], [-7.122, 11.292, -16.358], [-7.728, 6.917, -16.328], [-2.461, 4.23, -15.656], [1.236, 5.943, -15.655], [0.605, 1.628, -15.573], [-5.481, 6.632, -15.516], [-9.156, 4.944, -15.489], [-8.559, 9.258, -15.43], [-1.889, 8.312, -15.508], [-3.823, 2.23, -15.12], [-6.271, 8.988, -14.899], [-0.154, 3.967, -14.854], [-9.96, 7.171, -14.791], [3.421, 5.606, -14.793], [-7.0, 4.473, -14.728], [-3.263, 6.381, -14.707], [-2.45, 3.892, -13.304], [-6.241, 6.578, -13.216], [1.155, 6.417, -13.242], [-1.407, 8.261, -13.159], [0.446, 1.6, -13.144], [-8.358, 8.609, -13.043], [-4.256, 8.749, -12.944], [1.798, 3.921, -12.833], [-1.743, 1.999, -12.202], [-4.699, 4.712, -12.201], [-8.153, 11.164, -12.123], [-8.294, 5.308, -12.07], [-1.119, 5.716, -11.919], [-6.27, 8.483, -11.917], [-10.147, 7.453, -11.891], [-2.817, 7.724, -11.411], [-0.027, 4.472, -9.703], [-2.092, 2.823, -9.634], [-4.252, 4.385, -9.582], [-10.568, 8.871, -9.621], [-8.509, 10.563, -9.554], [-8.445, 4.67, -9.464], [-6.31, 9.116, -9.395], [-2.186, 8.989, -9.303], [-0.006, 5.954, -7.502], [-4.248, 5.99, -7.487], [-2.168, 1.468, -7.442], [-10.655, 7.536, -7.428], [-6.332, 7.512, -7.416], [-0.032, 0.082, -7.414], [-8.502, 6.155, -7.361], [-2.127, 7.406, -7.338], [-8.496, 4.501, -5.309], [-4.248, 4.501, -5.309], [-8.496, 10.502, -5.309], [0.0, 4.501, -5.309], [-6.372, 8.954, -5.309], [-2.124, 8.954, -5.309], [-10.62, 8.954, -5.309], [-2.124, 2.953, -5.309], [-8.496, 6.048, -3.186], [-6.372, 7.501, -3.186], [-4.248, 6.048, -3.186], [-2.124, 7.501, -3.186], [0.0, 0.047, -3.186], [-10.62, 7.501, -3.186], [0.0, 6.048, -3.186], [-2.124, 1.5, -3.186], [-8.496, 4.501, -1.062], [-4.248, 4.501, -1.062], [-8.496, 10.502, -1.062], [0.0, 4.501, -1.062], [-6.372, 8.954, -1.062], [-2.124, 8.954, -1.062], [-10.62, 8.954, -1.062], [-2.124, 2.953, -1.062], [-8.496, 6.048, 1.062], [-6.372, 7.501, 1.062], [-4.248, 6.048, 1.062], [-2.124, 7.501, 1.062], [0.0, 0.047, 1.062], [-10.62, 7.501, 1.062], [0.0, 6.048, 1.062], [-2.124, 1.5, 1.062], [-8.496, 4.501, 3.186], [-4.248, 4.501, 3.186], [-8.496, 10.502, 3.186], [0.0, 4.501, 3.186], [-6.372, 8.954, 3.186], [-2.124, 8.954, 3.186], [-10.62, 8.954, 3.186], [-2.124, 2.953, 3.186], [-8.496, 6.048, 5.309], [-6.372, 7.501, 5.309], [-4.248, 6.048, 5.309], [-2.124, 7.501, 5.309], [0.0, 0.047, 5.309], [-10.62, 7.501, 5.309], [0.0, 6.048, 5.309], [-2.124, 1.5, 5.309], [-10.588, 9.006, 7.361], [-0.016, 4.468, 7.402], [-8.463, 4.474, 7.406], [-2.189, 2.98, 7.421], [-2.097, 8.937, 7.425], [-8.467, 10.537, 7.444], [-6.359, 8.95, 7.461], [-4.283, 4.566, 7.519], [-10.534, 7.473, 9.384], [-0.013, 0.204, 9.484], [-8.429, 6.029, 9.507], [-2.106, 7.398, 9.494], [-2.203, 1.519, 9.527], [0.018, 5.955, 9.554], [-6.389, 7.592, 9.672], [-4.299, 6.093, 9.717], [-10.388, 8.973, 11.404], [-2.049, 8.926, 11.498], [0.021, 4.218, 11.541], [-8.421, 4.504, 11.62], [-8.529, 10.835, 11.669], [-6.487, 9.189, 11.756], [-2.25, 2.805, 11.762], [-4.239, 4.545, 11.901], [-9.566, 7.923, 13.661], [-7.65, 5.82, 13.83], [0.569, 4.83, 14.005], [-2.362, 1.48, 14.008], [-1.593, 8.636, 14.072], [-7.354, 8.551, 14.228], [3.824, 5.621, 14.238], [-5.004, 4.807, 14.262], [-4.916, 7.352, 14.808], [-5.79, 10.218, 14.878], [-2.38, 5.095, 14.983], [-10.676, 6.454, 15.079], [-0.237, 7.143, 15.178], [2.464, 3.464, 15.234], [-3.393, 9.443, 15.279], [-0.887, 2.773, 15.286], [-6.062, 5.499, 16.768], [-2.49, 7.163, 16.889], [-3.119, 3.036, 16.9], [0.571, 4.679, 16.887], [-0.018, 0.403, 16.89], [-9.028, 7.929, 17.038], [-5.487, 9.64, 17.082], [2.867, 4.395, 17.488], [-0.235, 6.959, 17.63], [-10.492, 6.019, 17.547], [-3.935, 5.2, 17.704], [-6.818, 7.656, 17.649], [-7.41, 3.509, 17.687], [-0.86, 2.654, 17.653], [-1.647, 4.973, 18.477], [1.4, 2.416, 18.451], [1.992, 6.647, 18.435], [-5.234, 3.191, 18.546], [-4.599, 7.447, 18.576], [-7.712, 10.068, 18.458], [-8.235, 5.73, 18.512], [2.749, 4.393, 20.032], [-0.291, 6.904, 20.125], [-3.272, 9.506, 20.141], [-10.586, 6.091, 20.025], [-0.933, 2.667, 20.068], [-3.912, 5.206, 20.174], [-6.926, 7.806, 20.112], [1.937, 6.633, 20.858], [-5.338, 3.208, 20.972], [-8.342, 5.812, 20.91], [1.332, 2.392, 20.83], [-1.673, 4.922, 20.908], [-4.72, 7.502, 20.963], [-7.736, 10.1, 20.837], [0.557, 4.617, 21.717], [-2.498, 7.187, 21.76], [-5.473, 9.833, 21.703], [-0.076, 0.399, 21.626], [-3.126, 2.918, 21.719], [-6.115, 5.509, 21.786], [-9.174, 8.114, 21.629]]}}, {"contact_face": "(101)", "contact_strains_percent": [6.3, -2.8], "area_angstrom2": 102.0, "formula": "As24In53P28Pt54Si21", "electron_barrier_eV": -0.07, "hole_barrier_eV": 0.82, "interface_energy_J_per_m2": 0.7, "k_mesh": [4, 2, 1], "largest_force_eV_per_angstrom": 0.104, "relaxation_settled": true, "thickest_mixed_layer_angstrom": 0.7, "contact_atoms": 75, "contact_atoms_over_3.6_angstrom_from_the_semiconductors": 42, "structure_from_the_learned_potential": {"lattice_angstrom": [[-4.248, 6.001, 0.0], [-12.744, -6.001, 0.0], [1.255, 1.561, 39.014]], "species": ["Pt", "Pt", "Pt", "Pt", "Pt", "Pt", "Pt", "Si", "Si", "Si", "Si", "Si", "Si", "Si", "Pt", "Pt", "Pt", "Pt", "Pt", "Pt", "Pt", "Pt", "Pt", "Pt", "Pt", "Pt", "Pt", "In", "P", "In", "P", "Pt", "P", "In", "P", "In", "As", "In", "As", "In", "In", "As", "As", "In", "In", "P", "P", "In", "P", "In", "In", "P", "As", "As", "As", "As", "In", "In", "In", "In", "In", "P", "In", "P", "In", "P", "In", "P", "As", "As", "As", "As", "In", "In", "In", "In", "In", "P", "In", "P", "In", "P", "In", "P", "As", "As", "As", "As", "In", "In", "In", "In", "In", "P", "In", "P", "In", "P", "In", "P", "As", "In", "In", "In", "As", "As", "In", "As", "In", "P", "P", "In", "In", "P", "In", "P", "As", "In", "In", "As", "As", "In", "In", "As", "P", "In", "In", "P", "P", "In", "In", "P", "In", "Pt", "Pt", "Pt", "Pt", "Pt", "Pt", "Pt", "Pt", "Pt", "Pt", "Pt", "Pt", "Si", "Si", "Si", "Si", "Si", "Si", "Si", "Pt", "Pt", "Pt", "Pt", "Pt", "Pt", "Pt", "Pt", "Pt", "Pt", "Pt", "Pt", "Pt", "Pt", "Si", "Si", "Si", "Si", "Si", "Si", "Si", "Pt", "Pt", "Pt", "Pt", "Pt", "Pt", "Pt"], "cartesian_positions_angstrom": [[-5.403, 5.377, -16.135], [-14.513, -2.271, -16.099], [-4.82, 1.12, -16.082], [-7.909, -1.434, -16.046], [-10.808, -3.888, -16.099], [-8.487, 2.872, -16.027], [-11.504, 0.348, -16.002], [-13.004, -4.177, -15.275], [-7.095, 0.828, -15.244], [-13.718, 0.049, -15.217], [-10.207, -1.633, -15.203], [-10.663, 2.556, -15.114], [-3.931, 3.385, -15.161], [-3.358, -0.894, -15.12], [-2.483, 1.371, -14.67], [-15.956, -0.273, -14.628], [-6.214, 3.108, -14.565], [-5.645, -1.168, -14.488], [-8.653, -3.624, -14.384], [-9.333, 0.577, -14.363], [-12.542, -1.905, -14.275], [-12.998, -4.448, -12.887], [-6.856, 0.892, -12.85], [-2.218, -0.725, -12.832], [-4.176, 2.44, -12.834], [-13.922, 0.254, -12.8], [-10.238, -1.874, -12.813], [-7.457, -1.872, -12.497], [-6.26, 3.042, -12.037], [-3.554, 5.008, -12.006], [-10.908, -3.958, -11.945], [-11.562, 1.519, -11.895], [-2.311, 1.482, -11.816], [-4.67, -0.362, -11.864], [-12.09, -0.728, -11.781], [-9.142, 0.625, -11.499], [-12.715, -1.616, -9.657], [-10.77, 2.795, -9.663], [-8.553, -1.356, -9.621], [-2.103, 2.736, -9.52], [-10.548, -3.097, -9.506], [-4.475, -1.51, -9.497], [-4.088, 4.486, -9.473], [-6.416, 3.212, -9.446], [-12.698, -0.002, -7.486], [-6.404, 1.559, -7.472], [-10.648, 1.506, -7.439], [-8.514, 0.07, -7.418], [-10.545, -4.527, -7.409], [-4.32, 0.07, -7.415], [-12.654, -5.943, -7.397], [-2.094, 1.398, -7.37], [-12.744, -1.5, -5.309], [-8.496, -1.5, -5.309], [-4.248, -1.5, -5.309], [-4.248, 4.501, -5.309], [-2.124, 2.953, -5.309], [-10.62, -3.048, -5.309], [-10.62, 2.953, -5.309], [-6.372, 2.953, -5.309], [-12.744, 0.047, -3.186], [-2.124, 1.5, -3.186], [-8.496, 0.047, -3.186], [-10.62, -4.501, -3.186], [-4.248, 0.047, -3.186], [-10.62, 1.5, -3.186], [-12.744, -5.954, -3.186], [-6.372, 1.5, -3.186], [-12.744, -1.5, -1.062], [-8.496, -1.5, -1.062], [-4.248, -1.5, -1.062], [-4.248, 4.501, -1.062], [-2.124, 2.953, -1.062], [-10.62, -3.048, -1.062], [-10.62, 2.953, -1.062], [-6.372, 2.953, -1.062], [-12.744, 0.047, 1.062], [-2.124, 1.5, 1.062], [-8.496, 0.047, 1.062], [-10.62, -4.501, 1.062], [-4.248, 0.047, 1.062], [-10.62, 1.5, 1.062], [-12.744, -5.954, 1.062], [-6.372, 1.5, 1.062], [-12.744, -1.5, 3.186], [-8.496, -1.5, 3.186], [-4.248, -1.5, 3.186], [-4.248, 4.501, 3.186], [-2.124, 2.953, 3.186], [-10.62, -3.048, 3.186], [-10.62, 2.953, 3.186], [-6.372, 2.953, 3.186], [-12.744, 0.047, 5.309], [-2.124, 1.5, 5.309], [-8.496, 0.047, 5.309], [-10.62, -4.501, 5.309], [-4.248, 0.047, 5.309], [-10.62, 1.5, 5.309], [-12.744, -5.954, 5.309], [-6.372, 1.5, 5.309], [-8.51, -1.52, 7.399], [-2.126, 2.952, 7.394], [-10.638, 2.949, 7.414], [-6.344, 2.979, 7.419], [-4.26, -1.527, 7.432], [-12.758, -1.5, 7.447], [-10.643, -3.065, 7.466], [-4.22, 4.527, 7.483], [-8.467, 0.145, 9.405], [-2.153, 1.383, 9.421], [-10.66, 1.45, 9.512], [-4.3, -0.008, 9.567], [-12.806, 0.047, 9.57], [-6.337, 1.551, 9.57], [-12.708, -5.94, 9.634], [-10.623, -4.436, 9.694], [-8.38, -1.411, 11.465], [-2.202, 2.817, 11.484], [-10.639, 2.838, 11.65], [-12.888, -1.564, 11.657], [-4.298, -1.584, 11.685], [-6.363, 2.967, 11.732], [-10.588, -2.837, 11.768], [-4.226, 4.528, 11.852], [-2.504, 1.134, 13.494], [-8.286, -0.146, 13.742], [-12.78, -5.695, 13.974], [-6.163, 1.621, 14.003], [-10.567, 1.918, 14.109], [-4.53, -0.605, 14.134], [-13.449, -0.833, 14.152], [-10.046, -2.559, 14.38], [-3.95, 3.198, 14.53], [-10.92, -0.31, 14.856], [-8.319, 2.296, 14.857], [-14.056, -3.386, 14.934], [-10.575, -4.711, 14.98], [-7.719, -2.411, 15.06], [-5.849, 2.409, 16.336], [-15.626, -1.065, 16.345], [-11.841, -2.607, 16.379], [-5.255, -1.813, 16.432], [-2.207, 0.502, 16.572], [-12.501, 1.375, 16.565], [-8.801, -0.243, 16.633], [-4.464, 0.416, 17.212], [-8.074, 2.071, 17.247], [-5.063, 4.643, 17.26], [-14.108, -3.099, 17.26], [-11.086, -0.485, 17.305], [-10.488, -4.802, 17.33], [-7.414, -2.206, 17.383], [-3.666, 2.692, 18.021], [-12.72, -5.048, 18.088], [-7.296, 4.315, 18.084], [-13.383, -0.834, 18.09], [-10.298, 1.794, 18.128], [-9.692, -2.545, 18.128], [-6.624, 0.087, 18.13], [-8.021, 2.112, 19.711], [-4.369, 0.414, 19.695], [-5.021, 4.66, 19.724], [-11.077, -0.493, 19.73], [-7.428, -2.195, 19.788], [-14.131, -3.063, 19.698], [-10.464, -4.784, 19.756], [-6.616, 0.126, 20.547], [-7.273, 4.419, 20.528], [-3.63, 2.668, 20.505], [-9.68, -2.46, 20.527], [-10.26, 1.847, 20.559], [-12.741, -5.067, 20.503], [-13.329, -0.761, 20.51], [-5.875, 2.407, 21.36], [-2.226, 0.685, 21.364], [-15.558, -1.06, 21.337], [-8.895, -0.097, 21.333], [-5.246, -1.857, 21.379], [-11.916, -2.752, 21.324], [-12.501, 1.534, 21.351]]}, "structure_relaxed_in_r2scan": {"lattice_angstrom": [[-4.248, 6.001, 0.0], [-12.744, -6.001, 0.0], [1.303, 1.635, 39.025]], "species": ["Pt", "Pt", "Pt", "Pt", "Pt", "Pt", "Pt", "Si", "Si", "Si", "Si", "Si", "Si", "Si", "Pt", "Pt", "Pt", "Pt", "Pt", "Pt", "Pt", "Pt", "Pt", "Pt", "Pt", "Pt", "Pt", "In", "P", "In", "P", "Pt", "P", "In", "P", "In", "As", "In", "As", "In", "In", "As", "As", "In", "In", "P", "P", "In", "P", "In", "In", "P", "As", "As", "As", "As", "In", "In", "In", "In", "In", "P", "In", "P", "In", "P", "In", "P", "As", "As", "As", "As", "In", "In", "In", "In", "In", "P", "In", "P", "In", "P", "In", "P", "As", "As", "As", "As", "In", "In", "In", "In", "In", "P", "In", "P", "In", "P", "In", "P", "As", "In", "In", "In", "As", "As", "In", "As", "In", "P", "P", "In", "In", "P", "In", "P", "As", "In", "In", "As", "As", "In", "In", "As", "P", "In", "In", "P", "P", "In", "In", "P", "In", "Pt", "Pt", "Pt", "Pt", "Pt", "Pt", "Pt", "Pt", "Pt", "Pt", "Pt", "Pt", "Si", "Si", "Si", "Si", "Si", "Si", "Si", "Pt", "Pt", "Pt", "Pt", "Pt", "Pt", "Pt", "Pt", "Pt", "Pt", "Pt", "Pt", "Pt", "Pt", "Si", "Si", "Si", "Si", "Si", "Si", "Si", "Pt", "Pt", "Pt", "Pt", "Pt", "Pt", "Pt"], "cartesian_positions_angstrom": [[-5.406, 5.325, -16.16], [-14.515, -2.309, -16.113], [-4.809, 1.091, -16.106], [-7.915, -1.456, -16.058], [-10.828, -3.921, -16.098], [-8.473, 2.809, -16.035], [-11.524, 0.308, -16.017], [-13.026, -4.185, -15.308], [-7.091, 0.796, -15.265], [-13.736, 0.033, -15.249], [-10.199, -1.668, -15.212], [-10.68, 2.542, -15.147], [-3.929, 3.365, -15.178], [-3.342, -0.929, -15.137], [-2.476, 1.314, -14.671], [-15.975, -0.273, -14.657], [-6.196, 3.078, -14.556], [-5.62, -1.176, -14.55], [-8.658, -3.632, -14.398], [-9.348, 0.562, -14.39], [-12.51, -1.908, -14.35], [-12.996, -4.404, -12.904], [-6.903, 0.893, -12.864], [-2.25, -0.781, -12.797], [-4.113, 2.46, -12.828], [-13.924, 0.279, -12.8], [-10.258, -1.856, -12.783], [-7.445, -1.868, -12.58], [-6.221, 2.984, -12.013], [-3.55, 5.035, -12.038], [-10.926, -3.945, -11.931], [-11.584, 1.558, -11.835], [-2.283, 1.454, -11.808], [-4.709, -0.353, -11.911], [-12.092, -0.695, -11.771], [-9.18, 0.574, -11.531], [-12.725, -1.602, -9.659], [-10.781, 2.844, -9.646], [-8.574, -1.338, -9.583], [-2.112, 2.739, -9.524], [-10.561, -3.077, -9.488], [-4.464, -1.478, -9.513], [-4.079, 4.516, -9.491], [-6.401, 3.255, -9.45], [-12.696, 0.005, -7.489], [-6.406, 1.58, -7.466], [-10.652, 1.52, -7.424], [-8.516, 0.085, -7.408], [-10.549, -4.524, -7.393], [-4.325, 0.08, -7.42], [-12.654, -5.941, -7.402], [-2.097, 1.408, -7.365], [-12.744, -1.5, -5.309], [-8.496, -1.5, -5.309], [-4.248, -1.5, -5.309], [-4.248, 4.501, -5.309], [-2.124, 2.953, -5.309], [-10.62, -3.048, -5.309], [-10.62, 2.953, -5.309], [-6.372, 2.953, -5.309], [-12.744, 0.047, -3.186], [-2.124, 1.5, -3.186], [-8.496, 0.047, -3.186], [-10.62, -4.501, -3.186], [-4.248, 0.047, -3.186], [-10.62, 1.5, -3.186], [-12.744, -5.954, -3.186], [-6.372, 1.5, -3.186], [-12.744, -1.5, -1.062], [-8.496, -1.5, -1.062], [-4.248, -1.5, -1.062], [-4.248, 4.501, -1.062], [-2.124, 2.953, -1.062], [-10.62, -3.048, -1.062], [-10.62, 2.953, -1.062], [-6.372, 2.953, -1.062], [-12.744, 0.047, 1.062], [-2.124, 1.5, 1.062], [-8.496, 0.047, 1.062], [-10.62, -4.501, 1.062], [-4.248, 0.047, 1.062], [-10.62, 1.5, 1.062], [-12.744, -5.954, 1.062], [-6.372, 1.5, 1.062], [-12.744, -1.5, 3.186], [-8.496, -1.5, 3.186], [-4.248, -1.5, 3.186], [-4.248, 4.501, 3.186], [-2.124, 2.953, 3.186], [-10.62, -3.048, 3.186], [-10.62, 2.953, 3.186], [-6.372, 2.953, 3.186], [-12.744, 0.047, 5.309], [-2.124, 1.5, 5.309], [-8.496, 0.047, 5.309], [-10.62, -4.501, 5.309], [-4.248, 0.047, 5.309], [-10.62, 1.5, 5.309], [-12.744, -5.954, 5.309], [-6.372, 1.5, 5.309], [-8.518, -1.516, 7.386], [-2.13, 2.949, 7.405], [-10.644, 2.949, 7.425], [-6.344, 2.989, 7.421], [-4.269, -1.522, 7.43], [-12.766, -1.494, 7.445], [-10.65, -3.063, 7.472], [-4.22, 4.533, 7.461], [-8.466, 0.161, 9.384], [-2.16, 1.372, 9.417], [-10.672, 1.452, 9.511], [-4.308, -0.019, 9.586], [-12.815, 0.031, 9.594], [-6.339, 1.563, 9.554], [-12.703, -5.949, 9.626], [-10.625, -4.429, 9.675], [-8.378, -1.394, 11.427], [-2.22, 2.797, 11.495], [-10.641, 2.84, 11.657], [-12.919, -1.565, 11.687], [-4.314, -1.576, 11.723], [-6.363, 2.986, 11.721], [-10.596, -2.793, 11.742], [-4.228, 4.53, 11.809], [-2.453, 1.087, 13.485], [-8.225, -0.181, 13.734], [-12.745, -5.753, 14.004], [-6.142, 1.69, 14.009], [-10.564, 1.868, 14.101], [-4.57, -0.55, 14.176], [-13.43, -0.841, 14.227], [-9.978, -2.604, 14.306], [-3.907, 3.153, 14.617], [-10.893, -0.372, 14.857], [-8.34, 2.228, 14.877], [-14.039, -3.432, 14.942], [-10.57, -4.685, 14.997], [-7.683, -2.432, 15.04], [-5.873, 2.368, 16.375], [-15.678, -1.024, 16.39], [-11.898, -2.667, 16.472], [-5.282, -1.842, 16.452], [-2.254, 0.539, 16.634], [-12.503, 1.355, 16.583], [-8.8, -0.269, 16.641], [-4.495, 0.394, 17.248], [-8.084, 2.073, 17.274], [-5.102, 4.661, 17.246], [-14.168, -3.063, 17.27], [-11.087, -0.511, 17.303], [-10.495, -4.759, 17.346], [-7.438, -2.243, 17.391], [-3.699, 2.696, 18.064], [-12.726, -5.006, 18.086], [-7.324, 4.333, 18.104], [-13.406, -0.817, 18.096], [-10.294, 1.792, 18.134], [-9.692, -2.537, 18.151], [-6.645, 0.082, 18.156], [-8.02, 2.124, 19.727], [-4.379, 0.413, 19.734], [-5.017, 4.697, 19.718], [-11.063, -0.472, 19.72], [-7.407, -2.169, 19.798], [-14.132, -3.044, 19.726], [-10.454, -4.775, 19.767], [-6.611, 0.131, 20.558], [-7.247, 4.42, 20.538], [-3.609, 2.689, 20.514], [-9.649, -2.44, 20.542], [-10.251, 1.856, 20.563], [-12.727, -5.055, 20.493], [-13.301, -0.747, 20.51], [-5.84, 2.427, 21.339], [-2.2, 0.682, 21.364], [-15.526, -1.033, 21.334], [-8.87, -0.081, 21.328], [-5.208, -1.85, 21.381], [-11.888, -2.74, 21.303], [-12.482, 1.549, 21.331]]}}], "notes_on_the_results": {"notes": ["at electron barriers under 0.10 eV the Fermi level is inside r²SCAN's own conduction band, whose electrons may hold the barrier up", "the search could add or remove atoms at the chemical potentials given, as if from a reservoir, and the interface energy includes what that gained; had the two crystals been their only source, with pure elements left over or the alloy's proportions shifted, the same cells would give 1.36 J/m², or less if those elements reacted in turn", "the learned potential has this contact's own cell up to 4% from r²SCAN's, so its choice of cells, and the strain energy that the interface energy rests on, are less sure"]}, "run_times": ["structure search with the learned potential PET-MAD, 4 runs (180 to 187 atoms): 605 to 940 s each on 16 vCPUs (Intel Xeon).", "r²SCAN relaxation in our DFT code, 4 runs (180 to 187 atoms): 293 to 707 s each on 16 vCPUs (AMD EPYC, Intel Xeon).", "r²SCAN single point in our DFT code (187 atoms): 525 s on 60 vCPUs (AMD EPYC).", "r²SCAN single point in our DFT code, 3 runs (180 to 187 atoms): 103 to 181 s each on 60 vCPUs (AMD EPYC, Intel Xeon)."]}